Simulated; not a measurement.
{"formula": "Ag3Ga2Al", "space_group": "Pmmn", "property": "orbital make-up of the electronic states", "method": {"name": "r²SCAN, with Löwdin's projections of the states", "program": "our DFT code", "known_error": "In our tests on 61 crystals, our DFT code and VASP agreed within 0.05 eV on a centre and 1 point on a share nine times in ten, but another choice of orbitals often changes a share by 10 to 60% of itself, and typically moves a centre by 0.1 eV, or by 0.3 for an early metal's d and 0.7 for a metal's p."}, "notes": ["Our DFT code projects the states on free atoms' orbitals, made orthogonal by Löwdin's method, and our own script averages over energy, so counts and shares are approximate.", "A shell's centre is the mean energy of the middle 80% of its filled states, over all its element's atoms, and its marks are the means around their 10% and 90% points. Its count includes its share of the bonds, so a formally empty shell has one too.", "Energies are from the Fermi level, and states are counted down to −12 eV, or −17 for Ga 4s, Ga 4p and Al 3p. A shell may have gaps between its marks, so its centre is a mean and needn't be a level. Weight in a distant band can pull a mark far out, and the centre too.", "Densities of states are of both spins, and are converged to about 5%, except beside narrow peaks and in dips. Those at the Fermi level are averaged over about 0.1 eV, so beside a steep edge they take in its tail.", "The rest of the states lies in shells that aren't named, such as most elements' outer s, or in no orbital, as between the atoms. Most metals' empty p shells aren't projected on, so their neighbours' counts and shares take in part of that weight."], "values": {"filled_shells": {"Ag 4d": {"electrons_per_atom": 9.8, "centre_eV": -5.55, "lower_mark_eV": -6.7, "upper_mark_eV": -4.2}, "Ga 4s": {"electrons_per_atom": 1.3, "centre_eV": -6.12, "lower_mark_eV": -9.9, "upper_mark_eV": -1.2}, "Ga 4p": {"electrons_per_atom": 2.3, "centre_eV": -4.07, "lower_mark_eV": -8.3, "upper_mark_eV": -0.8}, "Al 3p": {"electrons_per_atom": 2.2, "centre_eV": -4.26, "lower_mark_eV": -8.7, "upper_mark_eV": -0.8}}, "states_at_the_fermi_level_per_eV_per_atom": 0.25, "mean_states_per_eV_per_atom_in_ranges_from_the_fermi_level": {"−1.5 to 0 eV": 0.29, "−0.3 to 0 eV": 0.25, "0 to 0.3 eV": 0.24, "0 to 1.5 eV": 0.27}, "shares_at_the_fermi_level_percent": {"Ga 4p": 38, "Al 3p": 17, "Ga 4s": 14, "Ag 4d": 10, "the rest": 22}, "states_at_the_fermi_level_per_eV_per_atom_of_its_element": {"Ag 4d": 0.051, "Ga 4s": 0.1, "Ga 4p": 0.28, "Al 3p": 0.26}}, "structure": {"origin_choice": 2, "cell": {"a": 4.779, "b": 8.752, "c": 4.796}, "sites": [["Ag", "2a", 0.25, 0.25, 0.1138], ["Ag", "4e", 0.25, 0.5871, 0.0949], ["Ga", "4e", 0.25, 0.0805, 0.5984], ["Al", "2b", 0.25, 0.75, 0.5886]], "relaxed_in": "r²SCAN", "starting_structure": "a calculated one from the Alexandria database"}, "ground_state": {"method": "r²SCAN", "program": "our DFT code", "energy_above_hull_meV_per_atom": 48, "magnetic_order": "none"}, "notes_on_the_results": {"notes": ["Within 1.5 eV of the Fermi level the density of states, per eV and atom and averaged over about 0.1 eV, is highest (0.34) at −1.10 eV. Within 1.5 eV of the Fermi level it is lowest (0.23) at +0.30 eV."]}, "run_times": {"this_property": ["Our DFT code, r²SCAN single point with density of states (12 atoms, 256 k-points, 1,568-point k-mesh for the density of states): 34 s on 16 vCPUs (AMD EPYC)."]}}